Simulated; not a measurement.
{"formula": "Ti4CoIn3", "space_group": "P4/mmm", "property": "magnetic moments under pressure", "method": {"name": "r²SCAN, from cells of slightly less and more volume with the shape and atoms relaxed, at 0 K", "program": "dft", "known_error": "In our tests of r²SCAN on three strongly magnetic metals, the net moment's fall with pressure was within 12% of the measured one in two of them, but three times too small in YFe₂, and in 29 crystals whose d ln m/d ln V was 1 or more, another meta-GGA found no magnetic order in half, and typically differed by a factor of two in the rest."}, "notes": ["The remaining notes are on the crystal's structure and ground state.", "r²SCAN puts the magnetic metals Cr, Fe and Co too low in energy beside many of their compounds, so one that has been made can seem unstable, most of all where that element is among its competing phases.", "r²SCAN can give a metal moments that are too large, or that the real one lacks, and can choose the wrong order."], "caution": "Some of these results are doubtful; see the notes after them.", "structure": {"cell": {"a": 2.976, "c": 15.913}, "sites": [["Ti", "2g", 0, 0, 0.0949], ["Ti", "2g", 0, 0, 0.366], ["Co", "1c", 0.5, 0.5, 0], ["In", "1d", 0.5, 0.5, 0.5], ["In", "2h", 0.5, 0.5, 0.2327]], "relaxed_in": "r²SCAN", "starting_structure": "a calculated one from the Alexandria database"}, "values": {"log_moment_slope_with_log_volume": 3.3, "hydrostatic_bulk_modulus_GPa": 107}, "ground_state": {"method": "r²SCAN", "program": "dft", "energy_above_hull_meV_per_atom": 47, "magnetic_order": "ferrimagnetic"}, "notes_on_the_results": {"notes": ["With 2% less and more volume (steps of 0.02 in ln V), and the shape and atoms relaxed, in the same magnetic order, the pressure changes by +2.24 and −2.04 GPa, which is a bulk modulus of 107 GPa. Each 1% of volume changes a by 0.37% and c by 0.27%.", "The integral of the spin density's size, which is 0.37 μB per atom, changes by −6.49% when squeezed and by +6.70% when stretched, so d ln m/d ln V is 3.30. The net moment changes by −0.133 and +0.125 μB per formula unit.", "Its elastic constants didn't settle whether the structure is mechanically stable, and these results are for it with its symmetry kept.", "The remaining notes are on the crystal's structure and ground state.", "Against the structure on which the magnetic orders were first compared, the lowest one's relaxation strains the crystal by up to 2.1%."]}, "run_times": {"this_property": ["r²SCAN relaxation in a fixed cell, 8 runs (16 atoms, 360 k-points, spin-polarised): from 66 s (2 steps) to 4.2 min (3 steps) on 16 vCPUs, summing to 17 min."]}}